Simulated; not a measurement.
{"case": "S in place of Ge at the interface of Al(001) on Ge(001)", "method": "The results below are calculated by density functional theory, and not measured. Each follows the name of its functional. The learned potential PET-MAD relaxed 175 starting structures. From its lowest, undistorted sites, forms found in other regions and displacements of the best, r²SCAN in our DFT code (PAW, 500 eV, Gaussian smearing of 0.1 eV) relaxed 27 to 0.02 eV/Å on a shifted 3×3 k-mesh, and gave the listed sites' values on 5×5. The slab has a dipole correction. Its two ends are held, at the distance that PET-MAD's relaxation or else the clean cell gave, unless r²SCAN's stress across it was over 0.3 GPa and so reset that. HSE06, also in our DFT code, ran on the whole cell at r²SCAN's structures. Its value is its difference from r²SCAN on 3×3, added to r²SCAN's. Taking that on 2×2 instead moves the energies and shifts that are given by up to 0.03 eV. For 4 of HSE06's sites our DFT code warned that a state with a gap or unpaired electrons might lie lower, which wasn't pursued. Band edges are the bulk crystal's in the same functional, placed in the cell by the potential at its atoms. For the lower density, only each region's lowest site, and any undistorted rival of a distorted one, were relaxed again by r²SCAN in a wider cell, with spin where they had it and values on 3×3. The meshes leave a change of under about 0.03 eV between the densities unresolved. A site has spin only where a moment is given. Nothing has spin–orbit coupling.", "check_against_measurements": "This method failed its check against measurements: r²SCAN missed 14 segregation and partition energies at silicides and germanides by 0.46 eV (root mean square), against 0.28 eV for guessing zero, though nearly all of those rest on one study each and about half weren't at equilibrium. Its shifts at the lowest site missed 22 measured changes in the effective barrier, mostly at unknown densities of dopant, by 0.26 eV, against 0.29 eV for guessing no change, and had the right sign for only 11 of the 15 that were 0.1 eV or more. No measurement tested the segregation energy from the semiconductor's interior, which site is lowest, the barriers themselves, or any value in HSE06 or at the lower density.", "numerical_checks": "In 24 cases at contacts, r²SCAN single points in VASP came within 0.08 eV of our DFT code's for one segregation energy each and any shift, and a finer k-mesh moved those by up to 0.04 eV. A longer search found no lower site for that energy but for a form of Se in Si that only a dense sheet can take. A slab thinner by a fifth moved four dopants' energies at one contact by up to 0.07 eV from the semiconductor's interior and 0.13 eV from the metal's.", "limits": "This is one ordered interface at 0 K, with one dopant atom in each cell. It has no steps, dislocations, vacancies, clusters or second phases, which can dominate a real sample, and nothing tests whether so much of the dopant would dissolve.", "interface": "Calculated figures here are r²SCAN's, unless another method is named. Al (fcc, space group Fm-3m, with a = 3.99 Å before straining) is laid with its (001) face on Ge(001), and its [1 0 0] direction along the semiconductor's [1 1 0]. The semiconductor has r²SCAN's own lattice, and the contact is strained to fit it, by +0.5% both along that direction and across it. This orientation was picked because it fits a small cell, and needn't be the one in which a real film grows. The Ge ends in a plane of 4 Ge. The next plane has 8 Al, and the one over it 8 Al. The bonds from the semiconductor to the contact, up to 1.2 times the sum of the covalent radii, are 16 Ge–Al of 2.63 to 2.77 Å. The slab has 28 Å of the semiconductor under 16 Å of the contact. The contact's far face is held on the strained crystal's sites, and is bare. Hydrogen closes every bond of the semiconductor's far face. The learned potential PET-MAD searched over where the contact begins and how the two lie, with single atoms of Al added or removed, and r²SCAN relaxed 9 of its lowest structures. The lowest of those was taken. Short anneals with that potential then found no lower arrangement of the same atoms. The search may have missed a lower structure, and kept only abrupt ones, so any mixing or further reaction of the two crystals is left out. The structure wasn't compared with a measured one.", "definitions": "The segregation energy is that of the cell with S on the lowest site found at the interface, less that with it on the lowest found in one side's interior, both in place of Ge. It is negative where the dopant prefers the interface, which reaches from about 4.1 Å under the boundary to 3.9 Å over it. The boundary is the height at which Ge, below, meets Al. The energies in sites count from that lowest site at the interface. Every cell is neutral and has one dopant, so in an interior too the dopants form a sheet. Its carriers can pass to the other side, 1 to 2 nm away, so that reference isn't a bulk crystal's at a set Fermi level. The shift is the doped cell's barrier for electrons less the clean cell's, from the electrostatic potential at the deep atoms of each side, so that it includes any band bending in the first 1 to 2 nm. The barrier for holes changes by as much the other way. A barrier lies between the Fermi level and a band edge of bulk Ge, and is negative where the Fermi level is in that band. S was also tried in place of Al or as an interstitial, with DFT only where the potential put that near the lowest. Sites that replace different atoms are compared at the chemical potentials that the crystals Ge and Al set.", "warnings": ["Some of these results are doubtful; see the notes after them."], "dopant_density_in_1e14_per_cm2": 1.55, "segregation_energy_eV": {"from the interior of Ge": {"r2SCAN": -1.6, "HSE06": -1.74}}, "electron_barrier_shift_eV": {"r2SCAN": -0.08, "HSE06": -0.11}, "lowest_site_at_the_interface": {"relaxed_in": "r2SCAN", "place": "the second atomic layer of Ge", "sort": "in place of Ge", "height_over_the_boundary_A": -2.9, "neighbours": "2 Ge at 2.33 Å", "replaces_atom": 79, "moved_off_that_site_A": 0.4}, "barriers_eV": {"r2SCAN": {"clean": {"for electrons": 0.16, "for holes": 0.19}, "doped": {"for electrons": 0.08, "for holes": 0.27}}, "HSE06": {"clean": {"for electrons": 0.41, "for holes": 0.34}, "doped": {"for electrons": 0.3, "for holes": 0.45}}}, "at_a_lower_density_in_r2SCAN": {"dopant_density_in_1e14_per_cm2": 0.78, "segregation_energy_eV": {"from the interior of Ge": null}, "electron_barrier_shift_eV": null, "neighbours_at_the_interface": "2 Ge at 2.31 Å"}, "over_all_sorts_of_site_in_r2SCAN": {"lowest_sort": {"at the interface": "in place of Al", "inside Ge": "in place of Ge", "inside Al": "in place of Al"}, "segregation_energy_eV": {"from the interior of Ge": -1.95, "from the interior of Al": -1.03}, "electron_barrier_shift_eV": 0.04}, "sites": [{"relaxed_in": "r2SCAN", "place": "the interior of Ge", "sort": "in place of Ge", "height_over_the_boundary_A": -15.2, "neighbours": "4 Ge at 2.54 to 2.56 Å", "replaces_atom": 40, "counts_as_the_interface": false, "energy_eV": {"r2SCAN": 1.61}, "raises_the_upper_ends_levels_against_the_lowers_by_eV": {"r2SCAN": 0.41}}, {"relaxed_in": "r2SCAN", "place": "the interior of Ge", "sort": "in place of Ge", "height_over_the_boundary_A": -13.8, "neighbours": "4 Ge at 2.53 to 2.57 Å", "replaces_atom": 41, "counts_as_the_interface": false, "energy_eV": {"r2SCAN": 1.6, "HSE06": 1.74}, "raises_the_upper_ends_levels_against_the_lowers_by_eV": {"r2SCAN": 0.4}}, {"relaxed_in": "r2SCAN", "place": "the sixth atomic layer of Ge", "sort": "in place of Ge", "height_over_the_boundary_A": -8.1, "neighbours": "4 Ge at 2.52 to 2.57 Å", "replaces_atom": 45, "counts_as_the_interface": false, "energy_eV": {"r2SCAN": 1.47}, "raises_the_upper_ends_levels_against_the_lowers_by_eV": {"r2SCAN": 0.33}}, {"relaxed_in": "r2SCAN", "place": "the third atomic layer of Ge", "sort": "in place of Ge", "height_over_the_boundary_A": -4.2, "neighbours": "4 Ge at 2.41 to 2.69 Å", "replaces_atom": 78, "counts_as_the_interface": true, "energy_eV": {"r2SCAN": 0.89, "HSE06": 0.95}, "electron_barrier_shift_eV": {"r2SCAN": -0.2, "HSE06": -0.29}}, {"relaxed_in": "r2SCAN", "place": "the second atomic layer of Ge", "sort": "in place of Ge", "height_over_the_boundary_A": -2.9, "neighbours": "2 Ge at 2.33 Å", "replaces_atom": 79, "moved_off_that_site_A": 0.4, "counts_as_the_interface": true, "energy_eV": {"r2SCAN": 0.0, "HSE06": 0.0}, "electron_barrier_shift_eV": {"r2SCAN": -0.08, "HSE06": -0.11}}, {"relaxed_in": "r2SCAN", "place": "the first atomic layer of Ge", "sort": "in place of Ge", "height_over_the_boundary_A": -1.2, "neighbours": "2 Ge at 2.46 Å and 2 Al at 2.74 Å", "replaces_atom": 80, "counts_as_the_interface": true, "energy_eV": {"r2SCAN": 0.07, "HSE06": 0.02}, "electron_barrier_shift_eV": {"r2SCAN": -0.03, "HSE06": -0.04}}, {"relaxed_in": "r2SCAN", "place": "the first atomic layer of Al", "sort": "in place of Al", "height_over_the_boundary_A": 1.1, "neighbours": "3 Al at 2.27 to 2.40 Å", "replaces_atom": 88, "moved_off_that_site_A": 1.0, "counts_as_the_interface": true, "energy_eV": {"r2SCAN": -0.35, "HSE06": -0.49}, "electron_barrier_shift_eV": {"r2SCAN": 0.04, "HSE06": 0.04}}, {"relaxed_in": "r2SCAN", "place": "the interior of Al", "sort": "in place of Al", "height_over_the_boundary_A": 7.3, "neighbours": "3 Al at 2.39 to 2.41 Å", "replaces_atom": 83, "moved_off_that_site_A": 0.7, "counts_as_the_interface": false, "energy_eV": {"r2SCAN": 0.81}}, {"relaxed_in": "r2SCAN", "place": "the interior of Al", "sort": "in place of Al", "height_over_the_boundary_A": 9.4, "neighbours": "3 Al at 2.37 to 2.40 Å", "replaces_atom": 125, "moved_off_that_site_A": 0.7, "counts_as_the_interface": false, "energy_eV": {"r2SCAN": 0.68}}], "change_in_an_electrons_potential_energy": {"about": "In r²SCAN, with the dopant on that lowest site: the median over the other atoms in slices of 4 Å, against the deep atoms of Ge.", "height_over_the_boundary_A": [-29, -26, -22, -18, -13, -10, -6, -2, 2, 6, 10, 14, 17], "eV": [0.0, 0.0, 0.0, 0.0, 0.0, -0.01, -0.01, 0.04, 0.09, 0.09, 0.09, 0.09, 0.08]}, "why_null": ["For the lower density's energy from Ge and the lower density's shift: the wider cell rearranged away from the dopant."], "structures": {"about": "Cartesian positions in Å, both relaxed in r²SCAN. The doped one has the lowest site at the interface, and began from PET-MAD's relaxed structure. Atoms count from 1.", "cell": [[8.0261, 0.0, 0.0], [0.0, 8.0261, 0.0], [0.0, 0.0, 60.7106]], "boundary_z": 37.21, "held_atoms": [1, 2, 8, 9, 15, 16, 22, 23, 29, 30, 31, 32, 33, 34, 35, 36, 128, 129, 133, 134, 138, 139, 143, 144, 148, 149, 153, 154, 158, 159, 163, 164], "clean": ["Ge 4.321 4.016 8.206", "Ge 3.968 6.022 9.535", "Ge 5.979 2.009 10.953", "Ge 6.029 4.016 12.371", "Ge 0.010 0.002 13.792", "Ge 0.005 2.009 15.214", "Ge 2.012 6.021 16.637", "Ge 4.321 0.003 8.206", "Ge 3.968 2.009 9.535", "Ge 5.979 6.022 10.953", "Ge 6.029 0.002 12.371", "Ge 0.010 4.015 13.792", "Ge 0.005 6.022 15.214", "Ge 2.012 2.008 16.637", "Ge 0.307 4.016 8.206", "Ge 7.981 6.022 9.535", "Ge 1.966 2.009 10.952", "Ge 2.016 4.015 12.371", "Ge 4.023 0.002 13.792", "Ge 4.018 2.009 15.214", "Ge 6.025 6.021 16.637", "Ge 0.308 0.003 8.206", "Ge 7.981 2.009 9.535", "Ge 1.966 6.022 10.952", "Ge 2.016 0.002 12.371", "Ge 4.023 4.015 13.792", "Ge 4.018 6.022 15.214", "Ge 6.025 2.008 16.637", "H 5.827 4.016 7.945", "H 3.671 4.016 6.823", "H 5.828 0.003 7.946", "H 3.671 0.003 6.823", "H 1.815 4.016 7.948", "H 7.686 4.016 6.822", "H 7.685 0.004 6.822", "H 1.815 0.003 7.946", "Ge 2.012 0.002 18.060", "Ge 4.019 4.015 19.483", "Ge 4.019 6.021 20.907", "Ge 6.026 2.008 22.330", "Ge 6.027 4.014 23.754", "Ge 0.007 0.001 25.177", "Ge 0.008 2.007 26.601", "Ge 2.014 6.020 28.024", "Ge 2.015 0.000 29.448", "Ge 4.022 4.013 30.872", "Ge 2.012 4.015 18.060", "Ge 4.019 0.001 19.483", "Ge 4.019 2.008 20.907", "Ge 6.026 6.021 22.330", "Ge 6.027 0.001 23.754", "Ge 0.007 4.014 25.177", "Ge 0.008 6.020 26.601", "Ge 2.014 2.007 28.024", "Ge 2.015 4.013 29.448", "Ge 4.021 0.000 30.872", "Ge 6.025 0.002 18.060", "Ge 0.006 4.014 19.483", "Ge 0.006 6.021 20.907", "Ge 2.013 2.008 22.330", "Ge 2.014 4.014 23.754", "Ge 4.020 0.001 25.177", "Ge 4.021 2.007 26.601", "Ge 6.027 6.020 28.024", "Ge 6.028 0.000 29.448", "Ge 0.008 4.013 30.872", "Ge 6.025 4.015 18.060", "Ge 0.006 0.001 19.483", "Ge 0.006 2.008 20.907", "Ge 2.013 6.021 22.330", "Ge 2.014 0.001 23.754", "Ge 4.020 4.014 25.177", "Ge 4.021 6.020 26.601", "Ge 6.027 2.007 28.024", "Ge 6.028 4.013 29.447", "Ge 0.009 0.000 30.872", "Ge 4.022 6.020 32.296", "Ge 6.029 2.006 33.722", "Ge 6.030 4.013 35.158", "Ge 0.011 -0.001 36.727", "Al 4.026 6.018 38.415", "Al 6.033 8.024 42.441", "Al 4.027 8.023 44.423", "Al 6.033 6.017 40.455", "Al 4.027 6.017 42.447", "Al 2.021 6.017 44.401", "Al 0.013 4.011 40.532", "Al 2.019 4.011 38.607", "Ge 4.022 2.006 32.296", "Ge 6.029 6.019 33.721", "Ge 6.030 0.000 35.158", "Ge 0.011 4.012 36.727", "Al 4.026 2.005 38.416", "Al 6.033 4.011 42.441", "Al 4.027 4.010 44.423", "Al 6.033 2.004 40.455", "Al 4.027 2.004 42.447", "Al 2.021 2.004 44.401", "Al 0.013 8.024 40.532", "Al 2.019 8.024 38.607", "Ge 0.009 6.019 32.296", "Ge 2.016 2.006 33.721", "Ge 2.017 4.013 35.158", "Ge 4.024 8.025 36.727", "Al 0.013 6.018 38.416", "Al 2.020 8.024 42.441", "Al 0.014 8.023 44.423", "Al 2.020 6.017 40.455", "Al 0.014 6.017 42.447", "Al 6.034 6.017 44.401", "Al 4.026 4.011 40.532", "Al 6.032 4.011 38.607", "Ge 0.009 2.007 32.296", "Ge 2.016 6.019 33.722", "Ge 2.017 0.000 35.158", "Ge 4.024 4.012 36.727", "Al 0.013 2.005 38.415", "Al 2.020 4.011 42.441", "Al 0.014 4.010 44.423", "Al 2.020 2.004 40.455", "Al 0.014 2.004 42.447", "Al 6.034 2.004 44.401", "Al 4.026 8.024 40.532", "Al 6.032 8.024 38.607", "Al 6.034 8.023 46.364", "Al 4.028 8.023 48.312", "Al 2.022 8.022 50.267", "Al 0.016 8.022 52.225", "Al 6.041 8.022 54.211", "Al 4.028 6.016 46.370", "Al 2.022 6.016 48.319", "Al 0.016 6.016 50.270", "Al 6.035 6.015 52.225", "Al 4.035 6.015 54.211", "Al 6.034 4.010 46.364", "Al 4.028 4.010 48.312", "Al 2.022 4.009 50.267", "Al 0.016 4.009 52.225", "Al 6.041 4.009 54.211", "Al 4.028 2.003 46.370", "Al 2.022 2.003 48.319", "Al 0.015 2.003 50.270", "Al 6.035 2.002 52.225", "Al 4.035 2.002 54.211", "Al 2.021 8.023 46.364", "Al 0.015 8.023 48.312", "Al 6.035 8.022 50.267", "Al 4.029 8.022 52.225", "Al 2.028 8.022 54.211", "Al 0.015 6.016 46.370", "Al 6.035 6.016 48.319", "Al 4.029 6.016 50.270", "Al 2.022 6.015 52.225", "Al 0.022 6.015 54.211", "Al 2.021 4.010 46.364", "Al 0.015 4.010 48.312", "Al 6.035 4.009 50.267", "Al 4.029 4.009 52.225", "Al 2.028 4.009 54.211", "Al 0.015 2.003 46.370", "Al 6.035 2.003 48.319", "Al 4.029 2.003 50.270", "Al 2.022 2.002 52.225", "Al 0.022 2.002 54.211"], "doped": ["Ge 4.321 4.016 8.142", "Ge 3.968 6.023 9.471", "Ge 5.979 2.009 10.887", "Ge 6.029 4.015 12.305", "Ge 0.010 0.002 13.725", "Ge 0.005 2.008 15.147", "Ge 2.012 6.021 16.568", "Ge 4.321 0.003 8.142", "Ge 3.968 2.009 9.471", "Ge 5.979 6.022 10.887", "Ge 6.029 0.002 12.305", "Ge 0.010 4.015 13.725", "Ge 0.005 6.022 15.147", "Ge 2.012 2.008 16.568", "Ge 0.307 4.016 8.143", "Ge 7.981 6.022 9.471", "Ge 1.966 2.009 10.888", "Ge 2.016 4.015 12.305", "Ge 4.023 0.002 13.725", "Ge 4.018 2.008 15.147", "Ge 6.025 6.021 16.569", "Ge 0.308 0.003 8.142", "Ge 7.981 2.009 9.471", "Ge 1.966 6.022 10.887", "Ge 2.016 0.002 12.305", "Ge 4.023 4.015 13.725", "Ge 4.018 6.021 15.147", "Ge 6.025 2.008 16.569", "H 5.828 4.016 7.881", "H 3.671 4.016 6.759", "H 5.828 0.003 7.882", "H 3.672 0.003 6.759", "H 1.815 4.016 7.884", "H 7.686 4.016 6.758", "H 7.685 0.004 6.758", "H 1.815 0.003 7.882", "Ge 2.013 0.001 17.990", "Ge 4.019 4.014 19.412", "Ge 4.019 6.020 20.835", "Ge 6.026 2.008 22.256", "Ge 6.027 4.014 23.679", "Ge 0.004 0.000 25.100", "Ge 0.004 2.005 26.524", "Ge 2.015 6.022 27.938", "Ge 2.015 0.000 29.362", "Ge 4.007 4.011 30.783", "Ge 2.013 4.015 17.990", "Ge 4.019 0.001 19.413", "Ge 4.019 2.008 20.835", "Ge 6.026 6.019 22.256", "Ge 6.027 0.001 23.676", "Ge 0.005 4.013 25.104", "Ge 0.004 6.022 26.524", "Ge 2.015 2.003 27.938", "Ge 2.015 4.012 29.348", "Ge 4.011 -0.002 30.798", "Ge 6.026 0.001 17.991", "Ge 0.007 4.014 19.412", "Ge 0.008 6.020 20.835", "Ge 2.014 2.008 22.260", "Ge 2.014 4.014 23.684", "Ge 4.024 0.000 25.101", "Ge 4.026 2.005 26.525", "Ge 6.028 6.020 27.955", "Ge 6.029 -0.001 29.383", "Ge 0.024 4.011 30.783", "Ge 6.026 4.015 17.991", "Ge 0.007 0.001 19.413", "Ge 0.008 2.008 20.835", "Ge 2.014 6.020 22.260", "Ge 2.014 0.001 23.682", "Ge 4.023 4.013 25.105", "Ge 4.025 6.022 26.525", "Ge 6.028 2.005 27.956", "Ge 6.028 4.013 29.378", "Ge 0.020 -0.002 30.799", "Ge 3.980 6.010 32.211", "Ge 6.029 2.007 33.561", "S 6.030 4.012 34.742", "Ge 0.024 -0.004 36.722", "Al 4.004 6.046 38.440", "Al 6.032 8.022 42.449", "Al 4.035 8.022 44.433", "Al 6.031 5.996 40.435", "Al 4.033 6.017 42.454", "Al 2.020 6.008 44.424", "Al -0.011 4.009 40.541", "Al 2.017 4.009 38.681", "Ge 3.980 2.012 32.210", "Ge 6.030 6.016 33.559", "Ge 6.030 -0.002 35.154", "Ge 0.176 4.010 36.875", "Al 4.004 1.973 38.440", "Al 6.032 4.009 42.450", "Al 4.027 4.009 44.435", "Al 6.031 2.023 40.435", "Al 4.033 2.002 42.454", "Al 2.020 2.010 44.424", "Al 0.001 8.022 40.544", "Al 2.018 8.022 38.639", "Ge 0.053 6.010 32.211", "Ge 2.016 2.006 33.702", "Ge 2.017 4.012 35.146", "Ge 4.010 8.023 36.722", "Al 0.031 6.046 38.440", "Al 2.019 8.022 42.458", "Al 0.004 8.022 44.433", "Al 2.018 6.020 40.505", "Al 0.006 6.017 42.454", "Al 6.033 6.008 44.416", "Al 4.047 4.009 40.541", "Al 6.030 4.009 38.458", "Ge 0.051 2.012 32.211", "Ge 2.016 6.019 33.704", "Ge 2.017 -0.001 35.142", "Ge 3.856 4.010 36.876", "Al 0.031 1.973 38.439", "Al 2.019 4.009 42.478", "Al 0.013 4.009 44.435", "Al 2.018 1.999 40.505", "Al 0.006 2.001 42.454", "Al 6.033 2.010 44.416", "Al 4.036 8.022 40.544", "Al 6.031 8.022 38.600", "Al 6.034 8.022 46.375", "Al 4.025 8.022 48.324", "Al 2.022 8.022 50.270", "Al 0.016 8.022 52.225", "Al 6.041 8.022 54.211", "Al 4.025 6.013 46.380", "Al 2.021 6.007 48.331", "Al 0.014 6.010 50.274", "Al 6.036 6.015 52.225", "Al 4.035 6.015 54.211", "Al 6.034 4.009 46.372", "Al 4.028 4.009 48.313", "Al 2.022 4.009 50.275", "Al 0.016 4.009 52.225", "Al 6.041 4.009 54.211", "Al 4.025 2.005 46.380", "Al 2.021 2.011 48.331", "Al 0.014 2.007 50.274", "Al 6.036 2.002 52.225", "Al 4.035 2.002 54.211", "Al 2.021 8.022 46.369", "Al 0.018 8.022 48.324", "Al 6.035 8.022 50.274", "Al 4.029 8.022 52.225", "Al 2.028 8.022 54.211", "Al 0.016 6.013 46.380", "Al 6.034 6.013 48.329", "Al 4.029 6.010 50.274", "Al 2.022 6.015 52.225", "Al 0.022 6.015 54.211", "Al 2.021 4.009 46.380", "Al 0.015 4.009 48.313", "Al 6.035 4.009 50.273", "Al 4.029 4.009 52.225", "Al 2.028 4.009 54.211", "Al 0.016 2.005 46.380", "Al 6.034 2.004 48.329", "Al 4.029 2.007 50.274", "Al 2.022 2.002 52.225", "Al 0.022 2.002 54.211"]}, "notes_on_the_results": {"warnings": ["At the interface r²SCAN puts S 0.35 eV lower in place of Al, so the main values aren't those of its lowest site.", "On some of the other sites r²SCAN's Fermi level reaches a band edge, which limits their shifts.", "In r²SCAN a site about halfway to the interior of Ge differs from the like site there by −0.13 eV, so that reference depends on its depth or its neighbours."]}, "run_times": ["r²SCAN relaxation in our DFT code, 31 runs (164 to 165 atoms): 180 to 673 s each on 16 vCPUs (AMD EPYC).", "search of the dopant's sites with the learned potential PET-MAD (164 atoms): 713 s on 16 vCPUs (AMD EPYC).", "r²SCAN single point in our DFT code, 29 runs (1 to 164 atoms): 5 to 394 s each on 16 vCPUs (AMD EPYC).", "HSE06 single point in our DFT code, 6 runs (164 atoms): 262 to 363 s each on 60 vCPUs (AMD EPYC, Intel Xeon).", "HSE06 single point in our DFT code, 6 runs (164 atoms): 138 to 155 s each on 32 vCPUs (AMD EPYC).", "HSE06 single point in our DFT code (2 atoms): 7 s on 16 vCPUs (AMD EPYC).", "HSE06 single point in our DFT code (1 atoms): 12 s on 16 vCPUs (AMD EPYC).", "r²SCAN relaxation in our DFT code, 8 runs (328 atoms): 268 to 595 s each on 32 vCPUs (AMD EPYC).", "r²SCAN single point in our DFT code, 4 runs (328 atoms): 477 to 614 s each on 32 vCPUs (AMD EPYC).", "r²SCAN band edges of a bulk crystal in our DFT code, 2 runs (2 atoms): 6 to 7 s each on 16 vCPUs (AMD EPYC).", "HSE06 band edges of a bulk crystal in our DFT code (2 atoms): 9 s on 16 vCPUs (AMD EPYC)."]}